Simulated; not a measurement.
{"formula": "CuGa2AsSe2", "space_group": "I-4m2", "property": "point defect", "of": {"defect": "F on Se's site"}, "method": {"name": "HSE06 supercell at one k-point, with the atoms held where r²SCAN left them after a search in PBEsol, and corrected for its size", "program": "VASP 6.6.1, with our DFT code for the band gap and the permittivities, and pydefect 0.10.1 for the correction", "known_error": "Twenty donors' levels were 0.13 eV from measured ones on average, but the eight deeper than 0.1 eV were 0.3 off and the worst 1.2."}, "notes": ["Charges from +1 to −1 were calculated, in a supercell of 54 atoms whose images lie 11.9 Å apart. There, at one mean-value k-point, away from Γ, VASP relaxed nine defect structures with PBEsol, and then, with r²SCAN, the best at each charge that the defect held. A relaxation stops, often at its first step in the second functional, once it is predicted to gain under 4 meV more in the first or 8 meV in the second, and that gain is counted. One that runs out of steps may have up to 50 meV left. The size correction (after Kumagai and Oba) uses a static permittivity of 11.2 to 12.2 by axis, from our DFT code's perturbation theory with r²SCAN. That functional gives this crystal a direct gap of only 0.19 eV, so the permittivity is a rough one, from a coarse k-mesh that avoids the points of high symmetry.", "A shallow level's depth isn't the hybrid's own, since the model takes its mass and permittivity from the study in r²SCAN.", "The remaining notes are on the crystal's structure and ground state.", "r²SCAN puts Cu's and Ag's filled d levels too high, so such a compound's gap is typically 0.6 to 1.1 eV too narrow, and can close."], "caution": "Some of these results are doubtful; see the notes after them.", "values": {"host_band_gap_eV": 0.89, "stable_charges": [1, 0], "transition_levels": [{"charges": "+1/0", "above_valence_band_eV": 0.89, "below_conduction_band_eV": 0.0, "kind": "shallow donor"}]}, "structure": {"cell": {"a": 3.963, "c": 16.921}, "sites": [["Cu", "2a", 0, 0, 0], ["Ga", "4e", 0, 0, 0.3337], ["As", "2c", 0, 0.5, 0.25], ["Se", "4f", 0, 0.5, 0.5803]], "relaxed_in": "r²SCAN", "starting_structure": "a calculated one, made by putting other elements into a structure from the Materials Project or the Crystallography Open Database and relaxing it with the learned potential PET-OMat"}, "ground_state": {"method": "r²SCAN", "program": "our DFT code", "energy_above_hull_meV_per_atom": 12, "magnetic_order": "none"}, "notes_on_the_results": {"notes": ["VASP then ran HSE06 on three of the defect's structures and on the perfect cell, with the atoms held. Those are the states that were stable in r²SCAN or might become so, and the hybrid hasn't tested any other charge. The valence-band top is the perfect cell's highest level, moved by r²SCAN's step from its k-point to the true top, and the gap of 0.9 eV is HSE06's by our DFT code.", "As the Fermi level rises through the gap, the defect's charge goes from +1 to 0. (+1/0) is shallow: no deeper state of its electron was found, and a hydrogen-like model with a calculated band mass of 0.087 free-electron masses binds it by under 0.01 eV. No negative state was found to be stable in the gap (though the crossing (+1/−1) lies only 0.01 eV inside the conduction band).", "Counting from the valence-band top, the study from r²SCAN's energies, in the same gap, has (+1/−1) at 0.76 eV.", "At a charge of +1, it has 2 Ga at 2.03 Å, where Se had 2 Cu at 2.40 Å and 2 Ga at 2.46 Å (of which 2 Cu are now 3.54 to 3.60 Å away), and lies 0.9 Å off the site.", "With so narrow a gap in r²SCAN the bands are far from parabolic, so the band mass is rough, and so is a shallow level's depth. Only the nearest neighbours are listed, so longer bonds may be left out."]}, "run_times": {"this_property": ["Our DFT code, r²SCAN single point (6 atoms, 64 k-points): 6 s on 4 vCPUs (AMD EPYC).", "Our DFT code, HSE06 single point with band energies, 2 runs (6 atoms, 147 k-points): 45 s (bands at 1 k-point) and 72 s (bands at 3 k-points) on 16 vCPUs (AMD EPYC).", "Our DFT code, HSE06 single point (6 atoms, 147 k-points): 40 s on 16 vCPUs (AMD EPYC).", "Our DFT code, r²SCAN single point with band energies (6 atoms, 144 k-points, bands at 4 k-points): 8 s on 4 vCPUs (AMD EPYC).", "Our DFT code, r²SCAN DFPT permittivity and Born charges with their ground state (6 atoms, 64 k-points): 4.4 min on 4 vCPUs (AMD EPYC).", "Our DFT code, r²SCAN DFPT Γ-point phonons with their ground state (6 atoms, 64 k-points): 14 min on 4 vCPUs (AMD EPYC).", "pydefect, finite-size charge corrections, 10 runs: 2 to 3 s each on 4 vCPUs, summing to 21 s.", "Its runs, timed or not, include those on the perfect crystal, and the semilocal search for the defect's structures."]}}